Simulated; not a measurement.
{"formula": "Rb4IBr3", "space_group": "I4/mmm", "property": "spin–orbit splittings at the band edges", "method": {"name": "r²SCAN with spin–orbit coupling", "program": "dft", "known_error": "In our tests on 11 semiconductors with no atom heavier than tellurium, r²SCAN's split-off energies were typically 5% under the measured ones (in Carrier and Wei, arXiv:cond-mat/0403409), while its gaps are usually too narrow, and its spin splittings have had only one test against measurement (Sakano et al., arXiv:1205.3005)."}, "notes": ["The bands, and so the gap, were made self-consistent with spin–orbit coupling, with no atom moved.", "The crystal has an inversion, which with time reversal keeps every level twofold, so no band's spins are split.", "The remaining notes are on the crystal's structure and ground state.", "The gap of a halide in r²SCAN+rVV10 is typically 25 to 35% too narrow, by our tests.", "With spin–orbit coupling a gap in r²SCAN+rVV10 is usually too narrow, so it needn't be nearer the real one than the gap without."], "caution": "Some of these results are doubtful; see the notes after them.", "values": {"r²SCAN_gap_without_the_coupling_eV": 4.74, "r²SCAN_gap_with_the_coupling_eV": 4.47, "valence_top_at": "Γ", "conduction_bottom_at": "Γ", "valence_spin_splitting_meV": 0, "valence_spin_splitting_coefficient_α_eV_Å": 0, "conduction_spin_splitting_meV": 0, "conduction_spin_splitting_coefficient_α_eV_Å": 0}, "structure": {"cell": {"a": 6.984, "c": 13.924}, "sites": [["Rb", "4c", 0, 0.5, 0], ["Rb", "4e", 0, 0, 0.2587], ["I", "2a", 0, 0, 0], ["Br", "2b", 0, 0, 0.5], ["Br", "4d", 0, 0.5, 0.25]], "relaxed_in": "r²SCAN+rVV10", "starting_structure": "a calculated one from the Alexandria database"}, "ground_state": {"method": "r²SCAN+rVV10", "program": "dft", "energy_above_hull_meV_per_atom": 14, "magnetic_order": "none"}, "notes_on_the_results": {"notes": ["Without the coupling, the valence edge at Γ has three levels within 42 meV. With it, the second pair of levels there lies 51 meV lower than the first, and the third 391 meV lower. The closest fit to one threefold level has a split-off energy of 364 meV. That doesn't count as a value, since without the coupling another level lies only 246 meV beyond them, and may be among those pairs.", "Without the coupling, the conduction edge isn't a threefold level that lies clear of the other bands, so it gets no split-off energy."]}, "run_times": {"this_property": ["r²SCAN single point, 2 runs (8 atoms): 6 s (32 k-points) and 14 s (147 k-points) on 4 vCPUs (Intel Xeon).", "r²SCAN single point with band energies, 2 runs (8 atoms, 32 k-points): 11 s (bands at 12 k-points) and 15 s (bands at 40 k-points) on 4 vCPUs (Intel Xeon).", "r²SCAN+SOC single point with band energies (8 atoms, 32 k-points, with a search for the band edges over many further k-points): 7 s on 16 vCPUs (Intel Xeon).", "Together these used 4.9 vCPU-minutes."]}}